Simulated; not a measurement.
{"formula": "BiFeO3", "space_group": "R3c", "property": "the elastic constants, and the bulk, shear and Young's moduli", "method": {"name": "small strains, starting from the crystal as relaxed in revTPSS", "program": "VASP 6.6.1", "run_in": "revTPSS", "as_run": ["VASP strained the relaxed crystal, in revTPSS."], "by_quantity": ["bulk modulus: revTPSS, Hill's mean"], "in_general": "The cell is strained slightly along each independent direction, its atoms are relaxed, and the elastic constants are read from the stresses, in the ground state's own method and magnetic order. The moduli are Hill's means for a dense polycrystal at 0 K. They say how a perfect crystal gives at first, and nothing of when it yields or breaks. Our DFT code, VASP or ABINIT gives the forces and stresses, and our own scripts fit the constants to them. Outside our DFT code they also relax the atoms, and they correct VASP's stress for its cutoff."}, "notes": ["VASP strained the relaxed crystal, in revTPSS."], "values": {"bulk_modulus_in_GPa": 118, "shear_modulus_in_GPa": 43, "Young's_modulus_in_GPa": 115}, "structure": {"cell": {"a": 5.575, "c": 13.705}, "sites": [["Bi", "6a", 0, 0, 0], ["Fe", "6a", 0, 0, 0.2266], ["O", "18b", 0.105, 0.3512, 0.2911]], "relaxed_in": "revTPSS", "starting_structure": "a measured one from the Crystallography Open Database"}, "notes_on_the_results": {"notes": ["Elastic constants in GPa (atoms relaxed under strains of about 1%, x along a and y in the plane of a and b): C₁₁ = 226, C₁₂ = 133, C₁₃ = 62.4, C₃₃ = 148, C₄₄ = 41.1, C₁₄ = 20.0.", "A polycrystal, by Hill's mean: bulk modulus 118 GPa, shear modulus 43.1 GPa, Young's modulus 115 GPa, Poisson's ratio 0.34."]}, "run_times": {"this_calculation": ["The learned potential PET-OMat, finite-difference Hessian to precondition DFT's relaxation, 5 runs (10 atoms): 8 to 12 s each on 4 vCPUs (AMD EPYC), summing to 49 s.", "VASP, revTPSS relaxation in a fixed cell for the elastic constants, 4 runs (10 atoms, 196 k-points, spin-polarised, 3 steps): 6.9 to 21 min each on 32 vCPUs, summing to 44 min.", "VASP, revTPSS relaxation in a fixed cell for the elastic constants (10 atoms, 196 k-points, spin-polarised, 2 steps): 5.6 min on 16 vCPUs (AMD EPYC).", "Together these used 25 vCPU-hours."]}}